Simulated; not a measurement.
{"material": "amorphous SiO₂/largely crystalline HfO₂ with an oxide layer of 50% Li and 50% U", "family": "dipole layers between amorphous silica and largely crystalline hafnia", "design": {"dopant": "Li", "codopant": "U", "share": 50}, "added_cations_1e14_per_cm2": {"Li": 3.63, "U": 3.63}, "method": "Learned potentials made this structure. NEP89 quenched the two films, and PET-MAD relaxed them, and then, with every mass set to 25 u, melted the middle of the stack at 5000 K, held it at 3200 K for 4.5 ps, cooled it to 1400 K in 9 ps and then to 100 K, and relaxed it. r²SCAN at 500 eV (PAW, Γ point, dipole correction) then relaxed it for up to 12 steps, towards 0.12 eV/Å. Atoms tagged 0 stayed where the potentials put them, and those tagged 2 moved as one body. The undoped stacks' and crystalline oxides' values were calculated beforehand in the DFT code, with the same PAW files. A threshold shift is the vacuum step of a blank, which is the same stack with a layer of HfO₂, less this stack's.", "check_against_measurements": "This method missed its check: for six elements, differences between mean shifts were 0.32 V off, where 0.25 was allowed and predicting no change gives 0.44. That supports a large change's direction, and not its size. The other quantities are unchecked. No measured shift was compared for Li. No measured shift was compared for U.", "limits": "There is no silicon channel, gate metal or fixed charge, and the layer was put at the interface by hand. The potentials have no explicit long-range electrostatics. PET-MAD's energies favour large dipoles more than r²SCAN's do, so it probably exaggerates differences between layers. The slab's free faces can set its gap. The melt's height is fixed by an assumed volume for each oxide, which the added thickness mostly repeats.", "note": "This is one small glass. Its step scatters from glass to glass by 0.6 to 1.2 V, depending on the layer, so only the mean of many is a prediction. A state's shares are as the DFT code divides it among the atoms, and another division would give other shares.", "zero_of_the_shifts": "The blank only adds HfO₂ to HfO₂, which should shift nothing, yet its vacuum step lies 0.26 ± 0.05 V from that of the stack with no layer, for an unknown cause. So the zero of these shifts is unsure by about that much, and those from the blank were mostly more negative than the measured ones.", "threshold_shift_of_all_cells_V": {"mean": -0.603, "standard_error": 0.077, "cells": 122, "mean_from_the_stack_with_no_layer": -0.338}, "r2SCAN": {"vacuum_step_hafnia_less_silica_eV": 0.949, "slab_gap_eV": 0.591, "highest_filled_state_shares": {"O": 0.95, "Si": 0.0, "Hf": 0.05, "U": 0.0, "Li": 0.0}, "lowest_empty_state_shares": {"O": 0.09, "Si": 0.0, "Hf": 0.0, "U": 0.91, "Li": 0.0}, "threshold_shift_V": -2.639, "largest_force_left_eV_per_angstrom": 0.073, "dopants": {"Li": {"effective_coordination_number": 3.29, "oxygen_bond_angstrom": 1.974, "share_of_its_oxygens_on_Si": 0.36, "share_of_its_oxygens_on_Hf": 0.64}, "U": {"effective_coordination_number": 4.62, "oxygen_bond_angstrom": 2.023, "share_of_its_oxygens_on_Si": 0.35, "share_of_its_oxygens_on_Hf": 0.65}}, "Si_O_Si_bridges": 41, "oxygens_on_one_Si": 15, "O_O_bonds": 0}, "structure_from_the_learned_potentials": {"cell_angstrom": [10.5, 10.5, 29.0], "elements": "O O O O O O O O O Si O O Si Si O Si Si Si O O O O O O O Si O O O O O Si O O O O O O O O O O Si Si Si O Si O O O Si O O O Si Si O O Si Si Si O Si O Si Si O O Si O Si Si O Hf O O O O O O O Hf Hf O O O Hf Hf O Hf O O O Hf Hf O Hf O O O Hf O O O O O O Hf O O O O Hf O O Hf O Hf Hf O O O O Hf O Hf O O O O O Hf O Hf Hf O Hf Hf O Hf O Hf O O U U O Li O O O O O U O O Li O Li O O O O Li O U", "tags": "1001000100101011101011011101100011011110001100100000001011101111101100002221211212211121211222111111121212112122211111221221121112222212212221221111111111111111111111", "positions_angstrom": [[2.531, 2.071, 10.581], [7.977, 2.748, 6.912], [0.426, 9.484, 7.494], [1.25, 8.109, 10.23], [2.584, 2.646, 5.785], [4.185, 0.449, 6.246], [9.515, 9.741, 5.308], [1.642, 5.63, 9.938], [2.039, 4.202, 7.811], [7.746, 1.691, 8.108], [8.189, 5.846, 15.086], [6.371, 1.012, 7.651], [2.239, 0.906, 9.538], [0.568, 9.525, 5.868], [6.313, 4.464, 13.628], [5.188, 4.612, 9.55], [1.393, 6.612, 11.244], [9.56, 9.828, 8.282], [5.546, 0.462, 10.292], [1.297, 8.131, 5.371], [8.413, 5.998, 10.261], [3.208, 10.07, 9.587], [8.597, 4.931, 5.671], [7.119, 9.866, 13.033], [7.452, 2.149, 9.625], [5.414, 3.936, 12.397], [0.085, 3.268, 6.283], [8.733, 4.929, 12.737], [5.284, 4.994, 11.144], [8.351, 9.051, 7.527], [9.152, 0.88, 8.112], [5.559, 10.349, 6.904], [6.064, 2.547, 11.827], [10.33, 6.85, 11.74], [2.138, 6.81, 7.546], [0.811, 0.222, 9.867], [9.406, 9.199, 9.766], [0.213, 2.856, 12.066], [1.512, 5.307, 12.485], [9.245, 4.48, 8.255], [2.243, 1.184, 7.937], [7.773, 6.522, 7.622], [8.831, 6.262, 11.803], [4.048, 8.147, 12.099], [9.147, 3.828, 6.746], [1.614, 5.299, 5.488], [1.794, 3.111, 16.194], [8.038, 7.598, 5.285], [1.598, 0.23, 5.535], [6.657, 4.666, 8.882], [1.607, 3.85, 6.293], [4.051, 5.562, 8.804], [10.165, 6.702, 6.651], [6.602, 9.758, 5.764], [5.977, 2.014, 10.301], [1.216, 6.734, 6.211], [1.862, 10.062, 15.656], [4.98, 7.633, 13.306], [4.783, 9.681, 9.688], [2.69, 1.112, 6.368], [7.925, 4.496, 14.111], [2.827, 7.18, 11.813], [7.797, 8.512, 13.583], [4.878, 8.421, 10.69], [0.289, 9.356, 10.596], [8.066, 5.465, 8.802], [4.913, 2.991, 9.505], [8.303, 3.214, 14.943], [8.619, 6.443, 6.249], [5.19, 9.317, 8.136], [2.451, 5.576, 8.559], [8.099, 9.102, 5.915], [5.596, 3.988, 21.898], [4.126, 7.489, 23.285], [2.83, 2.242, 23.66], [4.183, 9.004, 19.612], [5.273, 9.238, 23.71], [6.949, 5.889, 19.928], [4.87, 0.576, 18.048], [8.126, 3.99, 21.708], [3.327, 6.073, 14.969], [6.712, 5.738, 22.188], [1.462, 2.242, 22.185], [4.113, 7.1, 17.481], [1.748, 2.33, 20.041], [1.321, 7.611, 18.198], [1.463, 9.24, 22.183], [9.254, 2.403, 17.226], [0.024, 2.238, 23.712], [5.871, 2.248, 18.605], [4.833, 3.963, 18.293], [2.831, 9.243, 23.658], [2.83, 5.745, 23.659], [4.126, 0.489, 23.288], [0.437, 9.667, 18.452], [4.14, 5.9, 19.799], [3.01, 3.766, 19.61], [7.014, 7.628, 17.801], [9.228, 6.576, 18.19], [6.786, 8.213, 14.901], [0.501, 5.604, 18.136], [2.876, 7.49, 21.7], [1.709, 9.348, 20.101], [5.271, 5.738, 23.71], [0.25, 6.097, 16.07], [8.08, 5.742, 23.664], [7.145, 2.268, 20.036], [3.695, 0.385, 16.471], [0.346, 3.991, 21.898], [0.44, 2.255, 16.194], [0.347, 7.491, 21.897], [0.024, 9.24, 23.71], [9.377, 7.49, 23.29], [9.596, 9.01, 19.707], [2.271, 0.187, 18.018], [4.87, 7.132, 15.449], [0.164, 9.676, 12.151], [1.51, 5.91, 14.501], [4.125, 3.988, 23.288], [8.126, 0.49, 21.706], [9.605, 8.9, 16.937], [8.082, 2.242, 23.665], [8.127, 7.489, 21.706], [5.331, 9.847, 13.962], [1.576, 5.538, 19.899], [6.713, 2.241, 22.19], [5.184, 0.952, 15.007], [9.686, 3.953, 18.339], [6.924, 9.256, 20.124], [2.876, 0.491, 21.702], [5.598, 0.491, 21.898], [9.379, 0.489, 23.289], [0.347, 0.49, 21.894], [1.461, 5.742, 22.184], [2.888, 7.57, 19.508], [5.273, 2.239, 23.715], [6.714, 9.24, 22.188], [3.374, 0.308, 19.685], [5.6, 7.489, 21.897], [9.376, 3.99, 23.292], [8.082, 9.243, 23.663], [8.06, 7.801, 19.633], [2.873, 3.991, 21.704], [0.023, 5.741, 23.713], [1.258, 9.825, 13.882], [5.6, 5.992, 18.347], [4.328, 9.08, 15.573], [8.39, 0.257, 19.877], [1.769, 1.164, 13.475], [9.214, 8.549, 14.37], [1.315, 7.9, 14.022], [3.867, 3.546, 12.826], [4.269, 2.17, 19.97], [8.757, 7.365, 16.244], [3.624, 9.629, 12.732], [1.66, 3.874, 14.706], [6.67, 2.203, 15.366], [9.736, 0.831, 18.308], [8.591, 3.648, 19.975], [5.969, 5.711, 16.387], [7.248, 2.182, 17.159], [1.917, 4.156, 17.494], [7.846, 7.385, 12.418], [2.099, 8.605, 8.643], [3.132, 2.25, 16.18], [1.92, 3.121, 12.466]]}, "structure_after_r2SCAN": {"cell_angstrom": [10.5, 10.5, 29.0], "elements": "O O O O O O O O O Si O O Si Si O Si Si Si O O O O O O O Si O O O O O Si O O O O O O O O O O Si Si Si O Si O O O Si O O O Si Si O O Si Si Si O Si O Si Si O O Si O Si Si O Hf O O O O O O O Hf Hf O O O Hf Hf O Hf O O O Hf Hf O Hf O O O Hf O O O O O O Hf O O O O Hf O O Hf O Hf Hf O O O O Hf O Hf O O O O O Hf O Hf Hf O Hf Hf O Hf O Hf O O U U O Li O O O O O U O O Li O Li O O O O Li O U", "tags": "1001000100101011101011011101100011011110001100100000001011101111101100002221211212211121211222111111121212112122211111221221121112222212212221221111111111111111111111", "positions_angstrom": [[2.542, 2.11, 10.556], [7.977, 2.748, 6.912], [0.426, 9.484, 7.494], [1.32, 8.159, 10.285], [2.584, 2.646, 5.785], [4.185, 0.449, 6.246], [9.515, 9.741, 5.308], [1.625, 5.653, 9.918], [2.039, 4.202, 7.811], [7.746, 1.691, 8.108], [8.317, 5.945, 14.949], [6.371, 1.012, 7.651], [2.257, 0.924, 9.539], [0.568, 9.525, 5.868], [6.327, 4.546, 13.616], [5.19, 4.623, 9.556], [1.456, 6.625, 11.246], [9.56, 9.828, 8.282], [5.58, 0.49, 10.291], [1.297, 8.131, 5.371], [8.422, 6.08, 10.218], [3.242, 10.105, 9.597], [8.597, 4.931, 5.671], [7.213, 9.97, 12.976], [7.473, 2.166, 9.619], [5.436, 3.967, 12.406], [0.085, 3.268, 6.283], [8.697, 4.965, 12.616], [5.279, 5.009, 11.143], [8.351, 9.051, 7.527], [9.152, 0.88, 8.112], [5.559, 10.349, 6.904], [6.11, 2.591, 11.829], [10.385, 6.85, 11.707], [2.138, 6.81, 7.546], [0.832, 0.233, 9.864], [9.44, 9.182, 9.756], [0.251, 2.936, 11.991], [1.585, 5.321, 12.463], [9.245, 4.48, 8.255], [2.243, 1.184, 7.937], [7.773, 6.522, 7.622], [8.865, 6.327, 11.757], [4.088, 8.16, 12.087], [9.147, 3.828, 6.746], [1.614, 5.299, 5.488], [1.866, 3.129, 16.102], [8.038, 7.598, 5.285], [1.598, 0.23, 5.535], [6.657, 4.666, 8.882], [1.607, 3.85, 6.293], [4.051, 5.562, 8.804], [10.165, 6.702, 6.651], [6.602, 9.758, 5.764], [6.006, 2.043, 10.313], [1.216, 6.734, 6.211], [1.964, 10.003, 15.539], [5.045, 7.661, 13.281], [4.814, 9.708, 9.694], [2.69, 1.112, 6.368], [7.965, 4.585, 14.047], [2.955, 7.117, 11.717], [7.936, 8.643, 13.544], [4.938, 8.459, 10.692], [0.308, 9.374, 10.595], [8.066, 5.465, 8.802], [4.929, 3.0, 9.512], [8.38, 3.288, 14.826], [8.619, 6.443, 6.249], [5.19, 9.317, 8.136], [2.451, 5.576, 8.559], [8.099, 9.102, 5.915], [5.78, 4.045, 21.856], [4.31, 7.546, 23.244], [3.015, 2.299, 23.619], [4.346, 9.079, 19.536], [5.457, 9.295, 23.669], [7.139, 5.955, 19.83], [4.991, 0.671, 17.959], [8.31, 4.047, 21.666], [3.426, 6.135, 14.994], [6.897, 5.795, 22.147], [1.646, 2.299, 22.144], [4.297, 7.175, 17.452], [1.955, 2.366, 19.95], [1.495, 7.652, 18.159], [1.647, 9.297, 22.142], [9.387, 2.438, 17.243], [0.208, 2.295, 23.67], [6.042, 2.303, 18.552], [5.002, 4.033, 18.253], [3.016, 9.3, 23.616], [3.014, 5.802, 23.618], [4.31, 0.546, 23.246], [0.599, 9.71, 18.395], [4.347, 6.002, 19.773], [3.211, 3.798, 19.615], [7.284, 7.771, 17.68], [9.398, 6.622, 18.143], [6.91, 8.309, 14.83], [0.686, 5.65, 18.095], [3.06, 7.547, 21.659], [1.885, 9.422, 20.04], [5.455, 5.795, 23.669], [0.342, 6.242, 16.01], [8.265, 5.798, 23.623], [7.347, 2.332, 19.945], [3.82, 0.425, 16.414], [0.53, 4.048, 21.857], [0.509, 2.275, 16.119], [0.531, 7.548, 21.856], [0.209, 9.297, 23.669], [9.561, 7.547, 23.249], [9.802, 9.067, 19.686], [2.41, 0.228, 17.927], [5.005, 7.187, 15.4], [0.108, 9.737, 12.138], [1.624, 5.966, 14.489], [4.309, 4.045, 23.247], [8.31, 0.547, 21.665], [9.871, 8.95, 16.832], [8.267, 2.299, 23.624], [8.312, 7.546, 21.665], [5.428, 9.892, 13.9], [1.778, 5.578, 19.826], [6.898, 2.298, 22.149], [5.286, 0.996, 14.919], [9.84, 4.022, 18.302], [7.105, 9.305, 20.048], [3.06, 0.548, 21.66], [5.782, 0.548, 21.857], [9.563, 0.546, 23.248], [0.532, 0.547, 21.853], [1.646, 5.799, 22.143], [3.033, 7.664, 19.501], [5.457, 2.296, 23.674], [6.898, 9.297, 22.146], [3.523, 0.383, 19.634], [5.784, 7.546, 21.856], [9.56, 4.046, 23.251], [8.266, 9.3, 23.622], [8.274, 7.888, 19.624], [3.058, 4.048, 21.662], [0.208, 5.798, 23.672], [1.182, 9.83, 13.859], [5.742, 6.068, 18.33], [4.472, 9.123, 15.548], [8.553, 0.342, 19.845], [1.724, 1.205, 13.426], [9.356, 8.739, 14.331], [1.453, 7.901, 13.808], [3.902, 3.535, 12.833], [4.474, 2.216, 19.942], [8.867, 7.427, 16.257], [3.621, 9.63, 12.714], [1.702, 3.915, 14.624], [6.829, 2.222, 15.287], [9.887, 0.873, 18.291], [8.741, 3.72, 19.936], [6.154, 5.806, 16.378], [7.391, 2.213, 17.077], [2.017, 4.231, 17.331], [7.972, 7.51, 12.384], [2.13, 8.62, 8.66], [3.194, 2.258, 16.04], [1.946, 3.137, 12.457]]}, "run_times": ["melt and quench of 2 cells with the learned potential PET-MAD, 64 runs (166 atoms): 2,204 to 5,526 s each on 4 vCPUs (AMD EPYC, Intel Xeon).", "r²SCAN relaxation, 127 runs (166 atoms): 460 to 5,782 s each on 16 vCPUs (AMD EPYC, Intel Xeon).", "HSE06 single point, 4 runs (166 atoms): 668 to 1,312 s each on 16 vCPUs (AMD EPYC, Intel Xeon)."]}